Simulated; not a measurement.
{"formula": "CuScSnS3", "space_group": "Cmc2_1", "property": "spin–orbit splittings at the band edges", "method": {"name": "r²SCAN with spin–orbit coupling", "program": "dft", "known_error": "In our tests on 11 semiconductors with no atom heavier than tellurium, r²SCAN's split-off energies were typically 5% under the measured ones (in Carrier and Wei, arXiv:cond-mat/0403409), while its gaps are usually too narrow, and its spin splittings have had only one test against measurement (Sakano et al., arXiv:1205.3005)."}, "notes": ["The bands, and so the gap, were made self-consistent with spin–orbit coupling, with no atom moved.", "Coordinates of k are in the reciprocal axes of the conventional cell.", "The remaining notes are on the crystal's structure and ground state.", "r²SCAN puts Cu's and Ag's filled d levels too high, so such a compound's gap is typically 0.6 to 1.1 eV too narrow, and can close."], "structure": {"cell": {"a": 3.803, "b": 13.062, "c": 9.856}, "sites": [["Cu", "4a", 0, 0.0407, 0], ["Sc", "4a", 0, 0.496, 0.2575], ["Sn", "4a", 0, 0.2287, 0.4345], ["S", "4a", 0, 0.1232, 0.2066], ["S", "4a", 0, 0.1411, 0.812], ["S", "4a", 0, 0.4361, 0.0056]], "relaxed_in": "r²SCAN", "starting_structure": "a calculated one, made by putting other elements into a structure from the Materials Project or the Crystallography Open Database and relaxing it with the learned potential PET-OMat"}, "values": {"r²SCAN_gap_without_the_coupling_eV": 1.3, "r²SCAN_gap_with_the_coupling_eV": 1.3, "valence_top_at": "Γ", "conduction_bottom_at": "near k = (0, 1, 0.42)", "valence_spin_splitting_meV": 0, "valence_spin_splitting_coefficient_α_eV_Å": 0.07, "conduction_spin_splitting_meV": 0}, "ground_state": {"method": "r²SCAN", "program": "dft", "energy_above_hull_meV_per_atom": 31, "magnetic_order": "none"}, "notes_on_the_results": {"notes": ["Without the coupling, neither edge is a threefold level that lies clear of the other bands, so no split-off energy is given.", "Spins at the valence edge: the band's two branches lie within 1 meV of each other. Near Γ they part by 2αk, with a linear coefficient α of 0.07 eV Å across [0 0 1] and next to nothing along it. The spins turn the opposite way to k as k goes round the point, in Dresselhaus's pattern. Their component along any one axis makes up at most 56% of their squared length, with each direction of k weighted by its splitting squared. Rashba's pattern makes up 0% of the spins' squared length, with the same weights.", "Spins at the conduction edge: the band's two branches lie within 1 meV of each other. The edge lies 0.053 Å⁻¹ from the zone-boundary point k = (0, 1, 0.5), where time reversal makes them meet, and 5.2 meV lower than the band there. That is more than the splitting, so the edge has been moved by something else, and no linear coefficient describes it."]}, "run_times": {"this_property": ["r²SCAN+SOC single point with band energies (12 atoms, 48 k-points, with a search for the band edges over many further k-points): 31 s on 16 vCPUs (AMD EPYC)."]}}